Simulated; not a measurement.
{"formula": "CaPdSn3", "space_group": "I4mm", "property": "orbital make-up of the electronic states", "method": {"name": "r²SCAN, with Löwdin's projections of the states", "program": "our DFT code", "known_error": "In our tests on 61 crystals, our DFT code and VASP agreed within 0.05 eV on a centre and 1 point on a share nine times in ten, but another choice of orbitals often changes a share by 10 to 60% of itself, and typically moves a centre by 0.1 eV, or by 0.3 for an early metal's d and 0.7 for a metal's p."}, "notes": ["Our DFT code projects the states on free atoms' orbitals, made orthogonal by Löwdin's method, and our own script averages over energy, so counts and shares are approximate.", "A shell's centre is the mean energy of the middle 80% of its filled states, over all its element's atoms, and its marks are the means around their 10% and 90% points. Its count includes its share of the bonds, so a formally empty shell has one too.", "Energies are from the Fermi level, and states are counted down to −12 eV, or −17 for Sn 5s and Sn 5p. A shell may have gaps between its marks, so its centre is a mean and needn't be a level. Weight in a distant band can pull a mark far out, and the centre too.", "Densities of states are of both spins, and are converged to about 5%, except beside narrow peaks and in dips. Those at the Fermi level are averaged over about 0.1 eV, so beside a steep edge they take in its tail.", "The rest of the states lies in shells that aren't named, such as most elements' outer s, or in no orbital, as between the atoms. Most metals' empty p shells aren't projected on, so their neighbours' counts and shares take in part of that weight.", "The empty d shell of Ca is projected on for the shares, and not for the counts.", "The d shell of Ca is wide enough to take in part of the neighbours' states, so its weight at the Fermi level can be too high.", "These states are calculated without spin–orbit coupling, which would split Sn 5p.", "The remaining notes are on the crystal's structure and ground state.", "r²SCAN puts grey tin, the reference for Sn, about 0.1 eV per atom too far below white tin, the metal (against the real difference in Mehl et al., arXiv:2010.07168). So a metal's formation energy can be about 0.1 eV too high for each Sn atom, as our fit to measured intermetallics also finds, with a wide scatter. That changes its energy above the hull only where elemental Sn is a competing phase."], "values": {"filled_shells": {"Pd 4d": {"electrons_per_atom": 9.4, "centre_eV": -3.73, "lower_mark_eV": -4.9, "upper_mark_eV": -2.2}, "Sn 5s": {"electrons_per_atom": 1.5, "centre_eV": -7.34, "lower_mark_eV": -10.3, "upper_mark_eV": -1.9}, "Sn 5p": {"electrons_per_atom": 2.8, "centre_eV": -3.25, "lower_mark_eV": -7.6, "upper_mark_eV": -0.8}}, "states_at_the_fermi_level_per_eV_per_atom": 0.29, "mean_states_per_eV_per_atom_in_ranges_from_the_fermi_level": {"−1.5 to 0 eV": 0.39, "−0.3 to 0 eV": 0.27, "0 to 0.3 eV": 0.29, "0 to 1.5 eV": 0.44}, "shares_at_the_fermi_level_percent": {"Sn 5p": 62, "Ca 3d": 12, "Pd 4d": 9, "Sn 5s": 9, "the rest": 7}, "states_at_the_fermi_level_per_eV_per_atom_of_its_element": {"Ca 3d": 0.18, "Pd 4d": 0.14, "Sn 5s": 0.045, "Sn 5p": 0.3}}, "structure": {"cell": {"a": 4.703, "c": 11.547}, "sites": [["Ca", "2a", 0, 0, 0], ["Pd", "2a", 0, 0, 0.3684], ["Sn", "2a", 0, 0, 0.5914], ["Sn", "4b", 0, 0.5, 0.2574]], "relaxed_in": "r²SCAN", "starting_structure": "a guess, made by putting other elements into another crystal's structure, and relaxing or resizing it with learned potentials"}, "ground_state": {"method": "r²SCAN", "program": "our DFT code", "energy_above_hull_meV_per_atom": 62, "magnetic_order": "none"}, "notes_on_the_results": {"notes": ["Within 1.5 eV of the Fermi level the density of states, per eV and atom and averaged over about 0.1 eV, is highest (0.68) at +1.25 eV. Within 1.5 eV of the Fermi level it is lowest (0.26) at −0.35 eV."]}, "run_times": {"this_property": ["Our DFT code, r²SCAN single point with density of states, 2 runs (5 atoms, 8×8×8 k-mesh, 15×15×15 k-mesh for the density of states): 71 to 75 s each on 4 vCPUs (Intel Xeon).", "Of these, the runs added for the analysis of the shells (methods run: r²SCAN) used 4.7 vCPU-minutes.", "Of these, the runs added for the analysis of the Fermi level (methods run: r²SCAN) used 5.0 vCPU-minutes.", "A calculation may also rest on runs that weren't added for it."]}}